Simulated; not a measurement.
{"formula": "Y6Au2N", "space_group": "P2_1/c", "property": "Bader charges", "method": {"name": "r²SCAN, with Bader's analysis of the density", "program": "our DFT code", "known_error": "In our tests on over 100 crystals, our DFT code's and VASP's mean charges of an element differed by 0.01 e in the median, and by about 0.3 e at most, in perchlorates, where our DFT code's match a calculation with all the electrons."}, "notes": ["A Bader charge is not an oxidation state: in a salt it's usually smaller, and in an alloy it also counts how the atoms share the space.", "Our own script averages the atoms' charges, and gives any maximum of the density on a bond between two like atoms of a non-metal or metalloid to those atoms.", "Electrons between the atoms, as in an electride, count as an atom's unless the density has a maximum there.", "The values leave out spin–orbit coupling."], "structure": {"cell": {"a": 6.644, "b": 6.914, "c": 11.683, "beta": 124.2}, "sites": [["Y", "4e", 0.1374, 0.0208, 0.2416], ["Y", "4e", 0.2525, 0.7162, 0.0527], ["Y", "4e", 0.3389, 0.2032, 0.0532], ["Au", "4e", 0.2786, 0.0616, 0.7504], ["N", "2a", 0, 0, 0]], "relaxed_in": "r²SCAN", "starting_structure": "a calculated one from the Alexandria database"}, "values": {"mean_charges_e": {"Y": 1.45, "Au": -3.01, "N": -2.06}, "mean_basin_volumes_Å3": {"Y": 18.9, "Au": 42.9, "N": 16.3}, "electrons_outside_the_atoms_per_formula_unit": 0.64}, "ground_state": {"method": "r²SCAN", "program": "our DFT code", "energy_above_hull_meV_per_atom": 18, "magnetic_order": "none"}, "notes_on_the_results": {"notes": ["The density has maxima away from the nuclei, whose 0.64 electrons per formula unit belong to no atom.", "The basins leave out 3% of the cell, where the density is under 0.001 electrons per bohr³ or belongs to no atom."]}, "run_times": {"this_property": ["Our DFT code, r²SCAN single point with Bader charges (18 atoms, 216 k-points): 36 s on 16 vCPUs (Intel Xeon)."]}}